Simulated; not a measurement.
{"formula": "Ba(O2)F3", "space_group": "P-1", "property": "band gap", "method": {"name": "HSE06, without phonons or spin–orbit coupling", "program": "dft", "known_error": "We have no test on such magnets, and in our tests on 44 magnetic insulators of 3d metals HSE06 missed the measured gap by 0.7 eV on average."}, "notes": ["Whether the gap is direct is judged in the zone of the magnetic cell, which is twice as large as the crystal's primitive cell and folds its bands.", "The remaining notes are on the crystal's structure and ground state.", "r²SCAN+rVV10 can choose the wrong magnetic order, or give one to a crystal that really has none."], "values": {"band_gap_eV": 2.68, "gap_type": "direct", "least_direct_gap_eV": 2.68, "sizes_of_the_largest_moments_within_atomic_spheres_μB": {"O": 0.39, "F": 0.27}}, "structure": {"cell": {"a": 4.084, "b": 6.411, "c": 7.7, "alpha": 89.3, "beta": 97.71, "gamma": 90.39}, "sites": [["Ba", "2i", 0.2233, 0.2492, 0.3898], ["O", "2i", 0.1256, 0.2523, 0.9365], ["O", "2i", 0.287, 0.302, 0.8294], ["F", "2i", 0.2298, 0.6477, 0.4196], ["F", "2i", 0.2982, 0.0037, 0.6754], ["F", "2i", 0.3312, 0.5888, 0.828]], "relaxed_in": "r²SCAN+rVV10", "starting_structure": "a calculated one from the Alexandria database"}, "ground_state": {"method": "r²SCAN+rVV10", "program": "dft", "energy_above_hull_meV_per_atom": 60, "band_gap_eV": 1.36, "magnetic_order": "antiferromagnetic"}, "run_times": {"this_property": ["HSE06 single point with band energies (24 atoms, 24 k-points, bands at 9 k-points, spin-polarised): 85 s on 16 vCPUs (AMD EPYC)."]}}